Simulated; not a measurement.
{"molecule": "c-C4H8", "what": "How cyclobutane ionises, takes up an electron and breaks into ions, in the gas", "formula": "C4H8", "smiles": "C1CCC1", "about": "Each species is calculated as one molecule in vacuum, in its lowest form found. Molecules are chosen to fill series, and some have never been made.", "series": ["The ions of fluorocyclobutanes, in the gas", "The ions of alkanes, in the gas", "Ions by the loss of H from fluorocyclobutanes, in the gas", "Ions by the loss of H from alkanes, in the gas"], "method": {"program": "PySCF 2.15.1, with density fitting. Our own code converges most of its orbitals, by direct minimisation, moves the atoms, and does some of its sums in a faster order.", "structures": "Relaxed in ωB97X-D3(BJ) and def2-TZVP (def2-SVP on C and H past 12 atoms), with core potentials beyond Kr, and with diffuse s and p functions for an anion. Differences of its forces gave the harmonic vibrations. Hirshfeld's charges and spins rest on spherical, spin-restricted Hartree–Fock atoms in their ground configurations, with fractional fillings.", "search": "A neutral's shapes, conformers and spins were searched with the learned potential OrbMol-v2, and then with DFT. Each ion was relaxed in its likely spins, first in def2-SVP, from the neutral's structure, from forms that the potential proposed and, with up to 8 atoms, from stretched and bent ones. It's the lowest form that any start reached, even if its bonds changed. Other isomers weren't searched for, and may lie lower.", "energies": "Differences of single points on those structures, with all electrons and scalar relativity (X2C), in x2c-TZVPPall with diffuse s, p and d functions (on H, x2c-TZVPall with a diffuse s). Each electronic state is the lowest found in ωB97X-D3(BJ), and the other methods start from it. Open shells are unrestricted, and so is a singlet where that was found to lower it. The main method is ωB97M-V, whose VV10 term is added after convergence, and B2GP-PLYP is a double hybrid. Each species has the spin that is lowest in ωB97M-V, unless all three other functionals put another lower. PBE0, and r²SCAN more so, tend to spread a hole or an extra electron too widely, which makes such ions too stable. An anion counts only if it holds its electron, in ωB97M-V and at its own structure, since the energy of one that doesn't depends on the basis.", "CCSD(T)": "On BHandHLYP's determinant of the same state, in x2c-QZVPPall with diffuse s to f functions (on H, x2c-TZVPPall with diffuse s and p). The empty orbitals are cut to the natural ones with fillings over about 10⁻⁴, and MP2 adds the rest. The valence is correlated, with the outer core of groups 1 to 12 and the filled d shell of groups 13 and 14. It isn't extrapolated to a complete basis.", "shared_terms": "Every method's value includes the same spin–orbit shift, from two-component X2C with Boettger's screening, in a split-valence basis, with 30% exact and 70% non-collinear Slater exchange, whose spin part is scaled where a transition metal's spin would otherwise change. In tests that scaling itself lowered a state by up to 0.14 eV (2% of an ionisation energy), and which states had it isn't recorded. The shift can also miss much of a degenerate level's lowering, which matters most in small radicals of heavy metals. Adiabatic values and thresholds are for 0 K, with the same unscaled zero-point energies. Vertical ones have none. An affinity is positive where the anion lies below the neutral."}, "checks_against_measurements": ["On 58 measured vertical ionisation energies of main-group molecules (all closed-shell, and mostly halides, hydrides and organics), ωB97M-V is off by a mean of 0.14 eV (1.3%), which passes the limit of 3% that was set beforehand, as do its trends. Its mean signed error is -0.7%, and its largest is 0.64 eV. Its differences between related molecules are 8% off, and 123 of the 123 that are clearly not zero have the right sign. The other methods' mean errors are PBE0-D3(BJ) 2.6% on 58, r²SCAN-D4 3.9% on 58, B2GP-PLYP-D3(BJ) 1.5% on 58, CCSD(T) 0.8% on 57.", "On 34 measured adiabatic ionisation energies of main-group molecules (mostly small hydrides, halides and alkyls, and none of Ga, In, Sn or Zn), ωB97M-V is off by a mean of 0.16 eV (1.6%), which passes the limit of 3% that was set beforehand, as do its trends. Its mean signed error is -1.5%, and its largest is 0.49 eV. Its differences between related molecules are 6% off, and 62 of the 63 that are clearly not zero have the right sign. The other methods' mean errors are PBE0-D3(BJ) 2.0% on 52, r²SCAN-D4 2.6% on 52, B2GP-PLYP-D3(BJ) 1.4% on 52, CCSD(T) 0.7% on 52. Cases that ωB97M-V was probably fitted to don't count for it.", "On 16 measured thresholds of dissociative ionisation (of halomethanes, three hydrides and three carbonyls), ωB97M-V is off by a mean of 0.25 eV (2.1%), which passes the limit of 3% that was set beforehand, as do its trends. Its mean signed error is -2.1%, and its largest is 0.86 eV. Its differences between related molecules are 8% off, and 20 of the 21 that are clearly not zero have the right sign. The other methods' mean errors are PBE0-D3(BJ) 0.8% on 16, r²SCAN-D4 2.1% on 16, B2GP-PLYP-D3(BJ) 4.0% on 16, CCSD(T) 1.0% on 14.", "Vertical affinities and the other thresholds have no check of their own."], "check_of_the_search": "120 of these molecules, of up to 25 atoms, were drawn at random and calculated again from other starts, with twice the search. Of 63 main-group ones, 59 kept their ionisation energies and adiabatic affinity within 0.05 eV (about 0.5% of an ionisation energy), and in 1 a value changed by over 0.2 eV or only one search found the ion. Of 57 with a transition metal, 54 kept their ionisation energies and adiabatic affinity within 0.05 eV (about 0.5% of an ionisation energy), and in none a value changed by over 0.2 eV or only one search found the ion.", "check_in_a_second_code": "Psi4 1.11 repeated ωB97M-V's single points for 56 small molecules drawn at random, from its own first guess and with no search for the electronic state. Of 99 adiabatic ionisation energies and affinities, 88 agree within 0.02 eV (about 0.2% of an ionisation energy, or 1% of an affinity), and 9 differ by over 0.1 eV. In 8 of those Psi4's total energies are the higher, as they would be if it stopped in a higher state. The median difference is 0.3 meV. ", "ionisation": {"vertical_ionisation_energy": {"eV": {"ωB97M-V": 10.86, "PBE0-D3(BJ)": 10.74, "r²SCAN-D4": 10.59, "B2GP-PLYP-D3(BJ)": 10.89, "CCSD(T)": 11.07}, "agreement": "They agree on its sign, and span 0.48 eV (4% of ωB97M-V's).", "of_which_eV": {"spin–orbit": 0.0}}, "adiabatic_ionisation_energy": {"eV": {"ωB97M-V": 9.59, "PBE0-D3(BJ)": 9.48, "r²SCAN-D4": 9.35, "B2GP-PLYP-D3(BJ)": 9.61, "CCSD(T)": 9.78}, "agreement": "They agree on its sign, and span 0.43 eV (4% of ωB97M-V's).", "of_which_eV": {"zero-point": -0.14, "spin–orbit": 0.0}}, "the_ion's_relaxation_from_the_neutral's_structure_in_ωB97M-V_eV": -1.13, "the_orbital_that_is_emptied_in_ωB97M-V": {"percent_on": {"C 2p": 80, "H 1s": 17}, "rms_radius_Å": 1.6, "without_that_electron_it_is_a": "doublet"}}, "attachment": {"notes": ["At the neutral's structure, c-C4H8⁻ isn't bound in these calculations, so no vertical affinity is given.", "No form of c-C4H8⁻ was found that holds its electron and lies less than 1 eV above c-C4H8, in ωB97X-D3(BJ) and without zero-point energy."]}, "breaking": {"a_threshold_is": "The least energy that an electron has to bring, for two parts at rest in their lowest forms. An ion can appear later than that, since no barrier or rate of breaking is calculated, and attachment happens only at the molecule's resonances, which aren't calculated either. A negative threshold means that the step gives out energy. To break a bond into neutrals or an ion pair, an electron usually has to excite the molecule first, which can take several eV more than the energy given. Only the breaks that are listed were calculated, and another, such as one within a ligand or the loss of H2 or HX, may need less.", "breaks": [{"parts": [{"species": "C4H7 (SMILES [CH]1CCC1)", "spins": {"C4H7 (SMILES [CH]1CCC1)": "doublet", "C4H7⁺ (from the SMILES [CH]1CCC1)": "singlet", "C4H7⁻ (from the SMILES [CH]1CCC1)": "singlet"}, "in_ωB97M-V_eV": {"adiabatic ionisation energy": 6.85, "adiabatic electron affinity": -0.12}}, {"species": "H", "name": "hydrogen atom", "spins": {"H": "doublet", "H⁺": "singlet", "H⁻": "singlet"}, "in_ωB97M-V_eV": {"adiabatic ionisation energy": 13.45, "adiabatic electron affinity": 0.76}}], "thresholds": [{"bond dissociation energy at 0 K": "c-C4H8 → C4H7 (SMILES [CH]1CCC1) + H", "eV": {"ωB97M-V": 4.19, "PBE0-D3(BJ)": 4.02, "r²SCAN-D4": 3.95, "B2GP-PLYP-D3(BJ)": 4.13, "CCSD(T)": 4.22}, "agreement": "They agree on its sign, and span 0.27 eV (6% of ωB97M-V's).", "of_which_eV": {"zero-point": -0.43, "spin–orbit": 0.0}}, {"dissociative ionisation": "e⁻ + c-C4H8 → C4H7⁺ (from the SMILES [CH]1CCC1) + H + 2 e⁻", "eV": {"ωB97M-V": 11.05, "PBE0-D3(BJ)": 11.0, "r²SCAN-D4": 10.96, "B2GP-PLYP-D3(BJ)": 11.01, "CCSD(T)": 11.14}, "agreement": "They agree on its sign, and span 0.18 eV (2% of ωB97M-V's).", "of_which_eV": {"zero-point": -0.34, "spin–orbit": 0.0}, "dissociation_energy_of_c-C4H8⁺_into_these_in_ωB97M-V_eV": 1.45}, {"dissociative ionisation": "e⁻ + c-C4H8 → C4H7 (SMILES [CH]1CCC1) + H⁺ + 2 e⁻", "eV": {"ωB97M-V": 17.65, "PBE0-D3(BJ)": 17.66, "r²SCAN-D4": 17.56, "B2GP-PLYP-D3(BJ)": 17.7, "CCSD(T)": 17.83}, "agreement": "They agree on its sign, and span 0.27 eV (2% of ωB97M-V's).", "of_which_eV": {"zero-point": -0.43, "spin–orbit": 0.0}, "dissociation_energy_of_c-C4H8⁺_into_these_in_ωB97M-V_eV": 8.05}, {"dissociative attachment": "e⁻ + c-C4H8 → C4H7⁻ (from the SMILES [CH]1CCC1) + H", "eV": {"ωB97M-V": 4.31, "PBE0-D3(BJ)": 4.28, "r²SCAN-D4": 4.22, "B2GP-PLYP-D3(BJ)": 4.29, "CCSD(T)": 4.28}, "agreement": "They agree on its sign, and span 0.09 eV (2% of ωB97M-V's).", "of_which_eV": {"zero-point": -0.46, "spin–orbit": 0.0}}, {"dissociative attachment": "e⁻ + c-C4H8 → C4H7 (SMILES [CH]1CCC1) + H⁻", "eV": {"ωB97M-V": 3.43, "PBE0-D3(BJ)": 3.44, "r²SCAN-D4": 3.27, "B2GP-PLYP-D3(BJ)": 3.62, "CCSD(T)": 3.5}, "agreement": "They agree on its sign, and span 0.35 eV (10% of ωB97M-V's).", "of_which_eV": {"zero-point": -0.43, "spin–orbit": 0.0}}, {"ion pair": "e⁻ + c-C4H8 → C4H7⁺ (from the SMILES [CH]1CCC1) + H⁻ + e⁻", "eV": {"ωB97M-V": 10.28, "PBE0-D3(BJ)": 10.42, "r²SCAN-D4": 10.28, "B2GP-PLYP-D3(BJ)": 10.5, "CCSD(T)": 10.42}, "agreement": "They agree on its sign, and span 0.22 eV (2% of ωB97M-V's).", "of_which_eV": {"zero-point": -0.34, "spin–orbit": 0.0}}]}], "notes": ["In ωB97M-V the lowest dissociative ionisation here is e⁻ + c-C4H8 → C4H7⁺ (from the SMILES [CH]1CCC1) + H + 2 e⁻, at 11.05 eV. It's the lowest in the other methods too.", "In ωB97M-V the lowest dissociative attachment here is e⁻ + c-C4H8 → C4H7 (SMILES [CH]1CCC1) + H⁻, at 3.43 eV. It's the lowest in the other methods too."]}, "structures": [{"species": "c-C4H8", "spin": "singlet", "starts_relaxed": {"by the learned potential": 16, "by DFT": 1}, "in_ωB97X-D3(BJ)": {"parts": [{"part": "CH2", "count": 1, "distances_Å": {"C–H": [1.091, 1.093]}, "Hirshfeld_charge_e": 0.0}, {"part": "CH2", "count": 2, "distances_Å": {"C–C": 1.547, "C–H": [1.091, 1.093]}, "Hirshfeld_charge_e": 0.0}, {"part": "CH2", "count": 1, "distances_Å": {"C–C": [1.547, 1.547], "C–H": [1.091, 1.093]}, "Hirshfeld_charge_e": 0.0}], "zero_point_energy_eV": 3.042, "atoms_Å": "C 0.000 0.000 0.000; C 0.842 0.897 0.938; C 2.077 0.035 0.582; C 1.111 -1.072 0.099; H -1.005 -0.275 0.325; H -0.059 0.421 -1.007; H 0.551 0.765 1.983; H 0.886 1.965 0.718; H 2.775 -0.211 1.385; H 2.637 0.467 -0.250; H 1.375 -1.618 -0.809; H 0.900 -1.792 0.893"}}, {"species": "c-C4H8⁺", "spin": "doublet", "⟨S²⟩_in_ωB97M-V": 0.75, "starts_relaxed": {"by the learned potential": 18, "by DFT": 2}, "in_ωB97X-D3(BJ)": {"parts": [{"part": "CH2", "count": 1, "distances_Å": {"C–H": [1.091, 1.091]}, "Hirshfeld_charge_e": 0.28, "Hirshfeld_spin": 0.28}, {"part": "CH2", "count": 1, "distances_Å": {"C–C": 1.559, "C–H": [1.084, 1.084]}, "Hirshfeld_charge_e": 0.22, "Hirshfeld_spin": 0.22}, {"part": "CH2", "count": 1, "distances_Å": {"C–C": 1.569, "C–H": [1.091, 1.091]}, "Hirshfeld_charge_e": 0.28, "Hirshfeld_spin": 0.28}, {"part": "CH2", "count": 1, "distances_Å": {"C–C": [1.559, 1.569], "C–H": [1.084, 1.084]}, "Hirshfeld_charge_e": 0.22, "Hirshfeld_spin": 0.22}], "zero_point_energy_eV": 2.906, "atoms_Å": "C 0.000 0.000 0.000; C 0.784 1.141 0.718; C 1.887 0.050 0.484; C 1.106 -1.085 -0.245; H -0.733 -0.413 0.695; H -0.336 0.366 -0.972; H 0.516 1.317 1.754; H 0.908 2.056 0.151; H 2.212 -0.319 1.458; H 2.628 0.461 -0.204; H 1.373 -1.249 -1.283; H 0.984 -2.008 0.311"}}], "run_times": ["search over shapes, conformers and spins, with the learned potential OrbMol-v2, 2 runs (11 to 12 atoms): 18 to 20 s each on 4 vCPUs (AMD EPYC).", "ωB97X-D3(BJ) relaxations of a neutral species, with its vibrations, and its single points in four functionals and with spin–orbit coupling, and its ions at that structure, its Hartree–Fock orbitals and its dipole in small fields, in PySCF, 3 runs (1 to 12 atoms): 6 to 463 s each on 4 vCPUs (AMD EPYC).", "CCSD(T) in a quadruple-zeta basis, in PySCF, 5 runs (11 to 12 atoms): 35 to 304 s each on 8 vCPUs (AMD EPYC).", "search over the ions' shapes, conformers and spins, with the learned potential OrbMol-v2, 2 runs (11 to 12 atoms): 32 to 42 s each on 4 vCPUs (AMD EPYC, Intel Xeon).", "ωB97X-D3(BJ) relaxations of a cation, with its vibrations, and its single points in four functionals and with spin–orbit coupling, in PySCF, 3 runs (1 to 12 atoms): 4 to 401 s each on 4 vCPUs (AMD EPYC, Intel Xeon).", "ωB97X-D3(BJ) relaxations of an anion, in PySCF (12 atoms): 44 s on 4 vCPUs (AMD EPYC).", "ωB97X-D3(BJ) relaxations of an anion, with its vibrations, and its single points in four functionals and with spin–orbit coupling, in PySCF, 2 runs (1 to 11 atoms): 4 to 692 s each on 4 vCPUs (AMD EPYC, Intel Xeon).", "CCSD(T) in a quadruple-zeta basis, in PySCF, 3 runs (1 atoms): 4 s each on 4 vCPUs (AMD EPYC)."]}